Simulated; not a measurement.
{"formula": "CrNi14As", "space_group": "P4/mmm", "property": "magnetocrystalline anisotropy and orbital moments", "method": {"name": "r²SCAN with spin–orbit coupling, in the projected form, by second variation, summed by tetrahedra", "program": "dft", "known_error": "On 20 ferromagnetic metals in our tests, given their measured structures and orders, it had the measured easy direction for 16 and the anisotropy constant within a factor of two for 10, but another order can reverse its sign. r²SCAN has no unique form for spins that can tilt. On 60 random magnets with small cells, in the DFT code but with smearing, older PAW data and coarser k-meshes, the spin–orbit part in its multicollinear form, which we trust less, differed from the projected form's by a median of 21%, and had the other sign for 6. In the projected form, second variation came within 10% of self-consistent runs for 56 of the 58 of those that had both."}, "notes": ["The anisotropy field is 2K/M, the magnetic hardness is √(K/μ₀M²), and the bound on the energy product is for a coercivity as large as that field.", "The anisotropy is for 0 K, and includes the dipolar energy. We haven't tested the orbital moments against measurements.", "The remaining notes are on the crystal's structure and ground state.", "r²SCAN puts the magnetic metals Cr, Fe and Co too low in energy beside many of their compounds, so one that has been made can seem unstable, most of all where that element is among its competing phases.", "r²SCAN can give a metal moments that are too large, or that the real one lacks, and can choose the wrong order."], "structure": {"cell": {"a": 4.972, "c": 7.024}, "sites": [["Cr", "1a", 0, 0, 0], ["Ni", "1b", 0, 0, 0.5], ["Ni", "1d", 0.5, 0.5, 0.5], ["Ni", "2e", 0, 0.5, 0.5], ["Ni", "2f", 0, 0.5, 0], ["Ni", "8r", 0.2496, 0.2496, 0.2552], ["As", "1c", 0.5, 0.5, 0]], "relaxed_in": "r²SCAN", "starting_structure": "a calculated one from the Alexandria database"}, "values": {"anisotropy_constant_MJ_per_m3": 0.11, "anisotropy_energy_meV_per_magnetic_atom": 0.0095, "easy_axis": "c", "direction_is_clear_of_the_k_point_error": true, "anisotropy_field_T": 0.88, "magnetic_hardness_parameter": 1.16, "bound_on_the_energy_product_kJ_per_m3": 21, "spin_magnetisation_T": 0.33, "orbital_moments_μB": {"spins along c": {"Cr": 0.004, "Ni1": 0.059, "Ni2": 0.06, "Ni3": 0.045, "Ni4": 0.023, "Ni5": 0.039}, "spins along a": {"Cr": 0.009, "Ni1": 0.071, "Ni2": 0.058, "Ni3": 0.048, "Ni4": 0.023, "Ni5": 0.036}}}, "ground_state": {"method": "r²SCAN", "program": "dft", "energy_above_hull_meV_per_atom": 59, "magnetic_order": "ferrimagnetic"}, "notes_on_the_results": {"notes": ["In the calculated order, spins are parallel out to 2.49 Å, and opposed in all of the Cr–Ni5 pairs at 2.51 Å and in none of the Ni5–Ni5 pairs at 3.44 Å. That leaves out the Ni atoms with smaller moments. An element's sites are numbered as they come in the structure. The real crystal's pattern can be another.", "Spin–orbit coupling is added to the collinear state by second variation. In r²SCAN the spin moments within atomic spheres are Cr −2.76, Ni1 0.92, Ni2 0.85, Ni3 0.77, Ni4 0.31, Ni5 0.58 μB. The magnetic atoms are taken to be those of Cr, Ni1, Ni2, Ni3 and Ni5.", "The easy axis is c. Spins at right angles to it, along a, cost 0.0095 meV per magnetic atom more, so K = 0.114 MJ/m³, to within about 0.035 from the k-points and how they are summed.", "In meV per magnetic atom, the energy along a less that along c is made of +0.0180 from spin–orbit coupling in second variation with smearing, −0.0027 from removing the smearing and −0.0057 from the dipolar fields between the atoms (without a sample's shape). Half the change in each element's spin–orbit energy is Cr −0.0010, Ni +0.0149, As +0.0043. That splits what two elements cause together equally between them, and would add up to the first part if second order were exact.", "Orbital moments are means over a site's atoms, projected on orthogonalised (Löwdin) atomic orbitals, in second variation, and positive where parallel to the atom's spin.", "The dipolar part is summed over the spin density of the run without spin–orbit coupling. It leaves out each atom's field on itself, taking an atom to be all the points that lie nearest to it. With touching spheres as the atoms, it would be −0.0058 meV per magnetic atom, in place of −0.0057.", "In its projected form, r²SCAN sees the spin density only along the direction that is being tested, so a tilt of the spins away from that direction has no exchange field.", "By the DFT code's own check, the state without spin–orbit coupling may be unstable. No lower one was sought, and it could have another anisotropy.", "The finest k-mesh has 1,728 points. The directions' energies are summed on it by tetrahedra, which have no smearing but converge more slowly with the k-mesh. The density, the spin and orbital moments and the elements' shares have a Gaussian smearing of 0.1 eV. The PAW data and the cutoff, of 528 eV, are the defaults of the DFT code."]}, "run_times": {"this_property": ["r²SCAN single point (16 atoms, 216 k-points, spin-polarised): 42 s on 4 vCPUs (Intel Xeon).", "NumPy and SciPy, dipolar sum over the spin density: 9 s on 4 vCPUs (Intel Xeon).", "r²SCAN single point with force-theorem magnetic anisotropy, continued from the converged state (16 atoms, 216 k-points, 1,728-point k-mesh for the non-self-consistent bands, spin-polarised): 7.0 min on 4 vCPUs (Intel Xeon).", "Together these used 31 vCPU-minutes."]}}